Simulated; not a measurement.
{"formula": "LiLaP4O12", "space_group": "C2/c", "property": "electronic permittivity and Born charges", "method": {"name": "HSE06 perturbation theory, with the ions held, on the structure from r²SCAN", "program": "dft", "known_error": "In our tests of HSE06 on 19 crystals without moments, the electronic permittivity was typically 2% from the measured one, and at worst 35% too low."}, "notes": ["The indices and the reflectance, at normal incidence, hold well below the gap and above the vibrations, and the polarisability is by Clausius and Mossotti's relation. A single permittivity is a mean over directions, and the single index and the reflectance follow from the mean electronic permittivity. The principal indices are listed lowest first, and the birefringence is their spread.", "Tensors have x along a and y in the plane of a and b, and a Born tensor is that of the atom at its site's listed position, with a row for each direction of the field. An element's sites are numbered in the structure's order.", "The structure's stability wasn't tested in HSE06.", "The remaining notes are on the crystal's structure and ground state.", "The gap in r²SCAN is typically 20 to 30% too narrow, by our tests."], "structure": {"cell": {"a": 16.601, "b": 7.11, "c": 9.929, "beta": 126.52}, "sites": [["Li", "4e", 0, 0.1987, 0.25], ["La", "4e", 0, 0.6968, 0.25], ["P", "8f", 0.1389, 0.0618, 0.1658], ["P", "8f", 0.15, 0.3353, 0.5965], ["O", "8f", 0.0657, 0.0089, 0.2012], ["O", "8f", 0.076, 0.3926, 0.4177], ["O", "8f", 0.115, 0.2237, 0.0529], ["O", "8f", 0.1312, 0.3834, 0.7211], ["O", "8f", 0.1622, 0.1121, 0.5927], ["O", "8f", 0.2431, 0.093, 0.346]], "relaxed_in": "r²SCAN", "starting_structure": "a measured one from the Crystallography Open Database"}, "values": {"electronic_permittivity": 2.53, "refractive_index": 1.59, "principal_refractive_indices": [1.586, 1.591, 1.596], "birefringence": 0.01, "reflectance_below_the_gap": 0.052, "electronic_polarisability_Å3_per_formula_unit": 19.0, "electronic_permittivity_tensor": [[2.54, 0, 0.02], [0, 2.53, 0], [0.02, 0, 2.53]], "born_charges_e": [{"site": "Li", "mean": 1.1, "tensor": [[1.04, 0, -0.08], [0, 1.07, 0], [-0.05, 0, 1.18]]}, {"site": "La", "mean": 4.21, "tensor": [[4.33, 0, -0.37], [0, 3.98, 0], [-0.5, 0, 4.31]]}, {"site": "P1", "mean": 3.63, "tensor": [[3.64, 0.22, 0.77], [-0.03, 3.78, 0.41], [0.1, -0.35, 3.48]]}, {"site": "P2", "mean": 3.69, "tensor": [[3.68, 0.22, -0.13], [0.22, 3.82, -0.31], [0.66, 0.01, 3.56]]}, {"site": "O1", "mean": -1.59, "tensor": [[-2.2, -0.45, 0.2], [-0.32, -1.47, 0.05], [0.22, 0.13, -1.1]]}, {"site": "O2", "mean": -1.66, "tensor": [[-1.01, 0.04, -0.09], [0.04, -1.69, 0.62], [-0.19, 0.49, -2.28]]}, {"site": "O3", "mean": -1.62, "tensor": [[-1.05, -0.09, -0.12], [-0.18, -1.69, 0.67], [0.05, 0.73, -2.14]]}, {"site": "O4", "mean": -1.6, "tensor": [[-2.39, -0.06, 0.6], [-0.1, -1.13, -0.02], [0.42, -0.05, -1.28]]}, {"site": "O5", "mean": -1.73, "tensor": [[-1.1, -0.27, 0.08], [-0.41, -3.05, 0.43], [0.09, 0.26, -1.03]]}, {"site": "O6", "mean": -1.78, "tensor": [[-2.26, -0.45, -1.07], [-0.61, -1.11, -0.47], [-1.07, -0.28, -1.96]]}]}, "ground_state": {"method": "r²SCAN", "program": "dft", "energy_above_hull_meV_per_atom": 0, "magnetic_order": "none"}, "run_times": {"this_property": ["HSE06 single point (36 atoms, 8 k-points): 18 s on 16 vCPUs (Intel Xeon).", "HSE06 DFPT permittivity and Born charges with their ground state (36 atoms, 8 k-points, further k-points of its own for the field's response): 3.5 min on 16 vCPUs (Intel Xeon).", "Together these used 62 vCPU-minutes."]}}